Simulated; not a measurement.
{"formula": "Zr10Sn7", "space_group": "P-31m", "property": "electric field gradients and quadrupole couplings", "method": {"name": "r²SCAN", "program": "dft", "known_error": "In our tests on 74 crystals, 83 quadrupole couplings of various elements lay typically 10% from the measured ones, and within 25% four times in five, though small ones can be far off."}, "notes": ["The gradients are for atoms at rest. Vzz is the tensor's principal value of largest size. A coupling is the size of eQVzz/h, for the isotope's tabulated quadrupole moment Q (Stone, IAEA, INDC(NDS)-0833, 2021). A site's number counts its element's sites in the structure's order.", "Spin–orbit coupling is left out, which can move the gradients at and beside Sn. In our tests it moved some heavy elements' by next to nothing, and Bi's in Bi₂Se₃ by over half."], "caution": "Some of these results are doubtful; see the notes after them.", "structure": {"cell": {"a": 8.666, "c": 5.933}, "sites": [["Zr", "2c", "1/3", "2/3", 0], ["Zr", "2d", "1/3", "2/3", 0.5], ["Zr", "6k", 0.2682, 0, 0.2669], ["Sn", "1a", 0, 0, 0], ["Sn", "6k", 0.3871, 0, 0.7567]], "relaxed_in": "r²SCAN", "starting_structure": "a calculated one from the Materials Project"}, "values": {"sites": {"Zr1": {"Vzz_1e21_V_per_m2": -0.62, "asymmetry": 0.0, "Vzz_axis": "along c (towards a neighbouring Zr)", "isotope": "91Zr", "quadrupole_coupling_size_MHz": 2.65, "highest_NQR_line_MHz": 0.796}, "Zr2": {"Vzz_1e21_V_per_m2": -0.85, "asymmetry": 0.0, "Vzz_axis": "along c (towards a neighbouring Zr)", "isotope": "91Zr", "quadrupole_coupling_size_MHz": 3.64, "highest_NQR_line_MHz": 1.09}, "Zr3": {"Vzz_1e21_V_per_m2": 3.37, "asymmetry": 0.4, "Vzz_axis": "at 89° to its shortest bond (to Sn)", "isotope": "91Zr", "quadrupole_coupling_size_MHz": 14.3, "highest_NQR_line_MHz": 4.18}, "Sn1": {"Vzz_1e21_V_per_m2": -3.82, "asymmetry": 0.0}, "Sn2": {"Vzz_1e21_V_per_m2": 9.29, "asymmetry": 0.6}}}, "ground_state": {"method": "r²SCAN", "program": "dft", "energy_above_hull_meV_per_atom": 4, "magnetic_order": "none"}, "notes_on_the_results": {"notes": ["At Sn1 and Sn2, a coarser mesh of k-points may change the gradient by up to a quarter, or by 0.04 × 10²¹ V/m² where it is small."]}, "run_times": {"this_property": ["r²SCAN single point with electric field gradients, 2 runs (17 atoms): 15 s (324 k-points) and 22 s (588 k-points) on 16 vCPUs (AMD EPYC)."]}}